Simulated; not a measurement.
{"formula": "Li2MgSiO4", "space_group": "P2_1/c", "property": "Bader charges", "method": {"name": "r²SCAN, with Bader's analysis of the density", "program": "our DFT code", "known_error": "In our tests on over 100 crystals, our DFT code's and VASP's mean charges of an element differed by 0.01 e in the median, and by about 0.3 e at most, in perchlorates, where our DFT code's match a calculation with all the electrons."}, "notes": ["A Bader charge is not an oxidation state: in a salt it's usually smaller, and in an alloy it also counts how the atoms share the space.", "Our own script averages the atoms' charges, and gives any maximum of the density on a bond between two like atoms of a non-metal or metalloid to those atoms.", "The remaining notes are on the crystal's structure and ground state.", "The gap in r²SCAN is typically 20 to 30% too narrow, by our tests."], "values": {"mean_charges_e": {"Li": 0.9, "Mg": 1.75, "Si": 3.31, "O": -1.71}, "mean_basin_volumes_Å3": {"Li": 3.1, "Mg": 5.0, "Si": 2.8, "O": 17.4}}, "structure": {"cell": {"a": 4.982, "b": 10.675, "c": 7.974, "beta": 128.15}, "sites": [["Li", "4e", 0.0343, 0.0742, 0.2373], ["Li", "4e", 0.1884, 0.1621, 0.9969], ["Mg", "4e", 0.3089, 0.6652, 0.0005], ["Si", "4e", 0.4357, 0.0866, 0.749], ["O", "4e", 0.1054, 0.0902, 0.7473], ["O", "4e", 0.2455, 0.6605, 0.5391], ["O", "4e", 0.329, 0.1593, 0.5336], ["O", "4e", 0.4566, 0.0579, 0.2489]], "relaxed_in": "r²SCAN", "starting_structure": "a measured one from the Crystallography Open Database"}, "ground_state": {"method": "r²SCAN", "program": "our DFT code", "energy_above_hull_meV_per_atom": 0, "magnetic_order": "none"}, "run_times": {"this_property": ["Our DFT code, r²SCAN single point with Bader charges (32 atoms, 120 k-points): 14 s on 16 vCPUs (AMD EPYC)."]}}